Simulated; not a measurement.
{"formula": "CsNa4Cu3F12", "space_group": "Im-3", "property": "electric field gradients and quadrupole couplings", "method": {"name": "r²SCAN", "program": "dft", "known_error": "In our tests on 74 crystals, none a known magnet or with a U, 83 quadrupole couplings lay typically 10% from the measured ones, but small ones can be far off, and in four salts with nearly degenerate d orbitals Fe's Mössbauer splittings were mostly 1.6 to 3 times too large."}, "notes": ["The gradients are for atoms at rest. Vzz is the tensor's principal value of largest size. A coupling is the size of eQVzz/h, for the isotope's tabulated quadrupole moment Q (Stone, IAEA, INDC(NDS)-0833, 2021).", "The gradients are those of the magnetic state, whose order, uneven filling of the orbitals or slight distortion can give a site a gradient or an asymmetry that the structure's symmetry forbids. Where it makes a site's atoms differ, the largest is given. An NQR line leaves out the hyperfine field of that order, which would split it.", "The remaining notes are on the crystal's structure and ground state.", "Without a U, r²SCAN can turn an insulating oxide or halide with moments into a metal.", "r²SCAN can give a metal moments that are too large, or that the real one lacks, and can choose the wrong order."], "caution": "Some of these results are doubtful; see the notes after them.", "values": {"sites": {"Cs": {"Vzz_1e21_V_per_m2": 0.0}, "Na": {"Vzz_1e21_V_per_m2": 0.85, "asymmetry": 0.0, "isotope": "23Na", "quadrupole_coupling_size_MHz": 2.15, "highest_NQR_line_MHz": 1.07}, "Cu": {"Vzz_1e21_V_per_m2": -15.3, "asymmetry": 0.02, "Vzz_axis": "along ⟨100⟩", "isotope": "63Cu", "quadrupole_coupling_size_MHz": 81.3, "highest_NQR_line_MHz": 40.6}, "F": {"Vzz_1e21_V_per_m2": 12.7, "asymmetry": 0.22}}}, "structure": {"cell": {"a": 8.149}, "sites": [["Cs", "2a", 0, 0, 0], ["Na", "8c", 0.25, 0.25, 0.25], ["Cu", "6b", 0, 0.5, 0.5], ["F", "24g", 0, 0.1589, 0.3395]], "relaxed_in": "r²SCAN", "starting_structure": "a calculated one from the Alexandria database"}, "ground_state": {"method": "r²SCAN", "program": "dft", "energy_above_hull_meV_per_atom": 48, "magnetic_order": "ferromagnetic", "kind_of_order_is_decided_in_this_method": false}, "notes_on_the_results": {"notes": ["Among the atoms of Cu, Vzz lies along 3 different directions.", "By Löwdin's projections, Cu's d orbitals hold 9.11 electrons, and dxy + dx²−y² − (dxz + dyz)/2 − dz² is −0.76, with z along the axis of Vzz. These counts move charge from anions to cations, so they compare only between sites with like neighbours, and to about 0.03 electron. A positive imbalance makes Vzz more positive, but uneven p orbitals, which aren't counted, often outweigh it.", "At Na and F, a coarser mesh of k-points may change the gradient by up to a quarter, or by 0.04 × 10²¹ V/m² where it is small.", "The remaining notes are on the crystal's structure and ground state.", "The magnetic order is undecided, since the lowest states are too close to rank with confidence.", "The ground state's Fermi level lies less than 0.1 eV above a gap of about 0.8 eV, with 2 electrons between them for every 20 atoms, and less than 0.1 eV below a gap of about 1.7 eV, with 1 hole between them for every 20 atoms. A functional without exact exchange, or a high symmetry, can spread out a carrier that the real crystal traps."]}, "run_times": {"this_property": ["r²SCAN single point with electric field gradients, 2 runs (20 atoms, spin-polarised): 23 s (7×7×7 k-mesh) and 71 s (9×9×9 k-mesh) on 16 vCPUs (Intel Xeon).", "r²SCAN single point (20 atoms, 432 k-points, spin-polarised): 21 s on 16 vCPUs (AMD EPYC).", "Together these used 31 vCPU-minutes."]}}